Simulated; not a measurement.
{"formula": "K2MnCl6", "space_group": "Fm-3m", "property": "orbital make-up of the electronic states", "method": {"name": "r²SCAN+U (U = 1.7 eV on Mn), with Löwdin's projections of the states", "program": "our DFT code", "known_error": "In our tests on eleven compounds of Cr to Ni, VASP's U, which acts on other orbitals than our DFT code's, gave the d states 1 to 9 points more of the valence edge, in one made the lowest empty state another band's, and moved the d states' centre up by up to 0.4 eV and the anion's p down by up to 0.6 in the five where those were compared, while another choice of orbitals often changes a share by 10 to 60% of itself."}, "notes": ["Our DFT code projects the states on free atoms' orbitals, made orthogonal by Löwdin's method, and our own script averages over energy, so counts and shares are approximate.", "A shell's centre is the mean energy of the middle 80% of its filled states, over all its element's atoms, and its marks are the means around their 10% and 90% points. Its count includes its share of the bonds, so a formally empty shell has one too.", "Energies are from the valence-band top, and states are counted down to −12 eV, or −17 for K 3p and Cl 3p. A shell may have gaps between its marks, so its centre is a mean and needn't be a level. Weight in a distant band can pull a mark far out, and the centre too.", "The U lowers the filled states of the shell that it acts on and raises the empty ones, so these figures depend on its size.", "The shares of the highest filled and the lowest empty state are means over any states that are degenerate with them. Those within 0.3 eV can differ, since a flatter band nearby can outweigh that state.", "The rest of the states lies in shells that aren't named, such as most elements' outer s, or in no orbital, as between the atoms. Most metals' empty p shells aren't projected on, so their neighbours' counts and shares take in part of that weight.", "The remaining notes are on the crystal's structure and ground state.", "In our tests on five chlorides and bromides, the gap in r²SCAN with a U was up to 1.5 eV too narrow.", "r²SCAN+U can choose the wrong magnetic order, or give one to a crystal that really has none."], "structure": {"cell": {"a": 9.711}, "sites": [["K", "8c", 0.25, 0.25, 0.25], ["Mn", "4a", 0, 0, 0], ["Cl", "24e", 0.2359, 0, 0]], "relaxed_in": "r²SCAN+U (U = 1.7 eV on Mn)", "starting_structure": "a measured one from the Crystallography Open Database"}, "values": {"filled_shells": {"K 3p": {"electrons_per_atom": 6.0, "centre_eV": -11.58, "lower_mark_eV": -11.6, "upper_mark_eV": -11.5}, "Mn 3d": {"electrons_per_atom": 5.0, "centre_eV": -3.87, "lower_mark_eV": -4.6, "upper_mark_eV": -1.8}, "Cl 3p": {"electrons_per_atom": 5.5, "centre_eV": -1.6, "lower_mark_eV": -3.4, "upper_mark_eV": -0.4}}, "shares_within_0.3_eV_of_the_valence_band_top_percent": {"Cl 3p": 100}, "shares_within_0.3_eV_of_the_conduction_band_bottom_percent": {"Cl 3p": 60, "Mn 3d": 37, "the rest": 3}, "shares_of_the_highest_filled_state_percent": {"Cl 3p": 100}, "shares_of_the_lowest_empty_state_percent": {"Cl 3p": 56, "Mn 3d": 41, "the rest": 4}}, "ground_state": {"method": "r²SCAN+U", "program": "our DFT code", "energy_above_hull_meV_per_atom": 0, "magnetic_order": "antiferromagnetic"}, "notes_on_the_results": {"notes": ["The highest energy at which K 3p holds most of the states is −11.53 eV, and the next band begins 6.90 eV above that."]}, "run_times": {"this_property": ["Our DFT code, r²SCAN+U single point with density of states (18 atoms, 48 k-points, 384-point k-mesh for the density of states, spin-polarised): 22 s on 16 vCPUs (AMD EPYC)."]}}